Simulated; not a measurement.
{"formula": "CaAuSi2", "space_group": "P2_1/m", "property": "orbital make-up of the electronic states", "method": {"name": "r²SCAN, with Löwdin's projections of the states", "program": "our DFT code", "known_error": "In our tests on 61 crystals, our DFT code and VASP agreed within 0.05 eV on a centre and 1 point on a share nine times in ten, but another choice of orbitals often changes a share by 10 to 60% of itself, and typically moves a centre by 0.1 eV, or by 0.3 for an early metal's d and 0.7 for a metal's p."}, "notes": ["Our DFT code projects the states on free atoms' orbitals, made orthogonal by Löwdin's method, and our own script averages over energy, so counts and shares are approximate.", "A shell's centre is the mean energy of the middle 80% of its filled states, over all its element's atoms, and its marks are the means around their 10% and 90% points. Its count includes its share of the bonds, so a formally empty shell has one too.", "Energies are from the Fermi level, and states are counted down to −12 eV, or −17 for Si 3p. A shell may have gaps between its marks, so its centre is a mean and needn't be a level. Weight in a distant band can pull a mark far out, and the centre too.", "Densities of states are of both spins, and are converged to about 5%, except beside narrow peaks and in dips. Those at the Fermi level are averaged over about 0.1 eV, so beside a steep edge they take in its tail.", "The rest of the states lies in shells that aren't named, such as most elements' outer s, or in no orbital, as between the atoms. Most metals' empty p shells aren't projected on, so their neighbours' counts and shares take in part of that weight.", "The empty d shell of Ca is projected on for the shares, and not for the counts.", "The d shell of Ca is wide enough to take in part of the neighbours' states, so its weight at the Fermi level can be too high.", "These states are calculated without spin–orbit coupling, which would split Au 5d."], "structure": {"cell": {"a": 4.35, "b": 3.879, "c": 9.406, "beta": 99.13}, "sites": [["Ca", "2e", 0.063, 0.25, 0.1947], ["Au", "2e", 0.4153, 0.25, 0.6696], ["Si", "2e", 0.4647, 0.25, 0.9306], ["Si", "2e", 0.8308, 0.25, 0.5131]], "relaxed_in": "r²SCAN", "starting_structure": "a calculated one from the Alexandria database"}, "values": {"filled_shells": {"Au 5d": {"electrons_per_atom": 9.6, "centre_eV": -5.79, "lower_mark_eV": -7.0, "upper_mark_eV": -3.9}, "Si 3p": {"electrons_per_atom": 3.3, "centre_eV": -3.9, "lower_mark_eV": -8.2, "upper_mark_eV": -1.1}}, "states_at_the_fermi_level_per_eV_per_atom": 0.21, "mean_states_per_eV_per_atom_in_ranges_from_the_fermi_level": {"−1.5 to 0 eV": 0.27, "−0.3 to 0 eV": 0.17, "0 to 0.3 eV": 0.23, "0 to 1.5 eV": 0.34}, "shares_at_the_fermi_level_percent": {"Si 3p": 49, "Ca 3d": 29, "Au 5d": 8, "the rest": 14}, "states_at_the_fermi_level_per_eV_per_atom_of_its_element": {"Ca 3d": 0.25, "Au 5d": 0.065, "Si 3p": 0.21}}, "ground_state": {"method": "r²SCAN", "program": "our DFT code", "energy_above_hull_meV_per_atom": 62, "magnetic_order": "none"}, "notes_on_the_results": {"notes": ["Within 1.5 eV of the Fermi level the density of states, per eV and atom and averaged over about 0.1 eV, is highest (0.47) at +0.95 eV. Within 1.5 eV of the Fermi level it is lowest (0.15) at −0.30 eV."]}, "run_times": {"this_property": ["Our DFT code, r²SCAN single point with density of states, 2 runs (8 atoms, 288 k-points, 1,785-point k-mesh for the density of states): 13 to 18 s each on 16 vCPUs (AMD EPYC).", "Of these, the runs added for the analysis of the shells (methods run: r²SCAN) used 4.8 vCPU-minutes.", "Of these, the runs added for the analysis of the Fermi level (methods run: r²SCAN) used 3.5 vCPU-minutes.", "A calculation may also rest on runs that weren't added for it."]}}